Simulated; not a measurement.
{"formula": "SrPb2SnCl8", "space_group": "Pmmm", "property": "refractive index and optical absorption", "method": {"name": "r²SCAN with spin–orbit coupling, by independent particles, with the shift that would give HSE06's gap without the coupling, and without excitons, local fields or phonons", "program": "dft", "known_error": "In our tests it missed 15 measured gaps of compounds of Tl, Pb or Bi by 0.4 eV on average, mostly too low, and eight refractive indices were 4% too high."}, "notes": ["Each transition is smeared by 0.1 eV, which limits how well an onset is placed.", "In our tests on five halides of Tl or Pb, HSE06's gap with the coupling was 0.4 to 1.0 eV narrower than the measured one.", "The remaining notes are on the crystal's structure and ground state.", "Without spin–orbit coupling, the gap in r²SCAN+rVV10 of a halide of Tl or Pb is typically about 10% too narrow.", "With spin–orbit coupling a gap in r²SCAN+rVV10 is usually too narrow, so it needn't be nearer the real one than the gap without."], "caution": "The crystal's structure or ground state is in some doubt; see the notes after the results.", "structure": {"cell": {"a": 4.911, "b": 6.935, "c": 9.788}, "sites": [["Sr", "1a", 0, 0, 0], ["Pb", "2t", 0.5, 0.5, 0.2513], ["Sn", "1c", 0, 0, 0.5], ["Cl", "2o", 0.5, 0.2494, 0], ["Cl", "2p", 0.5, 0.2463, 0.5], ["Cl", "4u", 0, 0.2484, 0.2521]], "relaxed_in": "r²SCAN+rVV10", "starting_structure": "a calculated one from the Alexandria database"}, "values": {"refractive_index_at_long_wavelengths": 2.06, "electronic_permittivity": 4.22, "refractive_index_at_589_nm": 2.13, "birefringence_at_long_wavelengths": 0.005, "birefringence_at_589_nm": 0.006, "abbe_number": 19, "onset_of_direct_absorption_at_1_per_μm_eV": 4.21, "onset_above_band_gap_eV": 0.78, "onset_of_direct_absorption_at_10_per_μm_eV": 4.56, "direct_absorption_at_589_nm_per_μm": 0, "efficiency_of_an_ideal_solar_cell_0.5_μm_thick_by_direct_absorption_percent": 0.1}, "ground_state": {"method": "r²SCAN+rVV10", "program": "dft", "energy_above_hull_meV_per_atom": 39, "magnetic_order": "none"}, "notes_on_the_results": {"notes": ["Every transition is moved up by 0.57 eV, which without the coupling would make the least direct gap 4.26 eV, as in HSE06. The coupling narrows r²SCAN's least direct gap by 0.49 eV, to 3.20 eV, which the shift makes 3.76 eV. It narrows r²SCAN's band gap by 0.50 eV, and the same change turns the 3.92 eV in HSE06 into 3.43 eV.", "Direct absorption that is under 1 per μm, but can still matter in a thick piece, begins at the least direct gap of 3.76 eV.", "Some polarisation reaches 1 per μm at 4.04 eV, and at 4.39 eV all of them do, a spread of 0.35 eV. By axis, it is first reached at 4.15 eV along a, 4.39 eV along b and 4.04 eV along c. In between, the strongest absorption falls back to 1.0 per μm, at 4.15 eV.", "Up to 11 eV, the mean ε₂, smoothed by 0.1 eV, has peaks of 6.4 at 5.1 eV and 6.2 at 6.9 eV.", "Without the coupling, by the same functional and shift, absorption would reach 1 per μm at 4.60 eV, which is 0.68 eV above its band gap of 3.92 eV; the index at 589 nm would be 2.09; the Abbe number would be 21.9; a film's efficiency would be 0.0%.", "The remaining notes are on the crystal's structure and ground state.", "The crystal's relaxation moved far from the starting structure.", "The crystal's relaxation began in space group P2/m with 12 atoms in the primitive cell, and ended within 0.03 Å of the higher symmetry of space group Pmmm."]}, "run_times": {"this_property": ["r²SCAN single point, 2 runs (12 atoms): 11 s (36 k-points) and 27 s (120 k-points) on 4 vCPUs (Intel Xeon).", "r²SCAN single point with band energies (12 atoms, 36 k-points, bands at 75 k-points): 14 s on 16 vCPUs (Intel Xeon).", "r²SCAN single point with band energies (12 atoms, 36 k-points, bands at 10 k-points): 13 s on 4 vCPUs (Intel Xeon).", "HSE06 single point with band energies (12 atoms, 16 k-points, bands at 6 k-points): 28 s on 16 vCPUs (Intel Xeon).", "r²SCAN+SOC single point with band energies (12 atoms, 36 k-points, with a search for the band edges over many further k-points): 9 s on 16 vCPUs (AMD EPYC).", "r²SCAN+SOC single point with independent-particle optics (12 atoms, 32 k-points, 864-point k-mesh for the optics, 238 bands): 9.8 min on 16 vCPUs (Intel Xeon).", "r²SCAN single point with independent-particle optics (12 atoms, 32 k-points, 864-point k-mesh for the optics, 119 bands): 76 s on 16 vCPUs (Intel Xeon).", "r²SCAN single point with independent-particle optics (12 atoms, 48 k-points, 24-point k-mesh for the optics, 119 bands, k·p interpolation between the k-points): 2.1 min on 4 vCPUs (Intel Xeon).", "Together these used 3.4 vCPU-hours."]}}